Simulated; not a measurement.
{"formula": "Ba2HfO4", "space_group": "I4/mmm", "property": "large polarons", "method": {"name": "r²SCAN, by Fröhlich's model and Feynman's solution of it, from the band masses, the Born charges and the vibrations at Γ", "program": "dft", "known_error": "In our tests on six simple semiconductors and halides, the electrons' coupling lay within 20% of the value that follows from measurements in five (listed by Devreese, arXiv:cond-mat/0004497) and was half of it in CuCl (whose measured phonon we took from memory), and holes, edges of d or f bands and compounds of Pb, Bi or Po weren't tested."}, "notes": ["Spin–orbit coupling is left out. Where the edge is made of the p, d or f levels of Hf, it can change a mass severalfold, and the other values change with the mass.", "Masses are in electron masses, at the polar phonons' energy from each band edge, and α is the Fröhlich coupling. The model leaves out short-range forces, which can trap a carrier whatever its α.", "Here k is in the reciprocal vectors of the cell that is given.", "The remaining notes are on the crystal's structure and ground state.", "The gap in r²SCAN is typically 20 to 30% too narrow, by our tests."], "structure": {"cell": {"a": 4.167, "c": 13.482}, "sites": [["Ba", "4e", 0, 0, 0.3523], ["Hf", "2a", 0, 0, 0], ["O", "4c", 0, 0.5, 0], ["O", "4e", 0, 0, 0.1561]], "relaxed_in": "r²SCAN", "starting_structure": "a calculated one from the Materials Project"}, "values": {"electron_frohlich_coupling": 2.41, "electron_polaron_binding_meV": 147, "electron_polaron_mass_m_e": 0.89, "hole_frohlich_coupling": 4.37, "hole_polaron_binding_meV": 274, "hole_polaron_mass_m_e": 5.8, "mean_longitudinal_polar_phonon_meV": 59}, "ground_state": {"method": "r²SCAN", "program": "dft", "energy_above_hull_meV_per_atom": 0, "magnetic_order": "none"}, "notes_on_the_results": {"notes": ["ε∞ is 4.07 and ε₀ is 29.1, and 1/ε∞ − 1/ε₀, as a mean over directions, is 0.210. The longitudinal polar modes that screen most lie between 48 and 79 meV.", "Electrons, at the zone-boundary point k = (0, 0, 1): the conductivity mass is 0.55, and α uses ⟨√m⟩² = 0.55. Summed over the polar modes, α is 2.41, and with a mean phonon of 59 meV the length √(ħ/2mω) is 10.8 Å. The polaron is bound by 147 meV, and its mass is 0.89.", "Holes, at a point near k = (0.27, 0, 0): the conductivity mass is 1.6, and α uses ⟨√m⟩² = 1.8. Summed over the polar modes, α is 4.37, and with a mean phonon of 59 meV the length √(ħ/2mω) is 6.0 Å. The polaron is bound by 274 meV, and its mass is 5.8. With the band's anisotropy, the coupling is taken to add to the polaron's mass as α = 4.88 would in a round band. By direction and band, the masses run from about 0.91 to 3.7 or more, so one mass stands for them only roughly. Another valley, 0.14 eV further from the gap, is left out."]}, "run_times": {"this_property": ["r²SCAN DFPT Γ-point phonons, permittivity and Born charges with their ground state (7 atoms, 72 k-points, 72-point k-mesh for the field's response in a reduced basis): 5.0 min on 4 vCPUs (AMD EPYC).", "r²SCAN single point with band energies, 6 runs (7 atoms, 72 k-points): from 4 s (bands at 3 k-points) to 9 s (bands at 98 k-points) on 4 vCPUs, summing to 35 s.", "Together these used 22 vCPU-minutes."]}}